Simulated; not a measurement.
{"formula": "BiTaO4", "space_group": "Pnna", "property": "lattice thermal conductivity", "of": {"temperature_K": 300}, "method": {"name": "the phonons' Boltzmann equation with three-phonon, four-phonon and isotope scattering, and wave-like tunnelling between branches, on forces from r²SCAN", "program": "The DFT code, phono3py 4.13 and FourPhonon 1.3, with our own scripts for the force constants", "known_error": "In our test of r²SCAN near 300 K on 44 crystals that are bonded in three dimensions, it lay typically 13% above single crystals' measured values and 50% above polycrystals', and one in ten was off by a factor of 2."}, "notes": ["The conductivity is a mean over directions, for the perfect lattice as it is at 0 K, whether or not that survives to this temperature.", "The force constants were fitted to the forces in 58 randomly displaced supercells, with Born charges found by perturbation theory with r²SCAN.", "The strongest bonds set the cubic forces' share, which says little of a loosely held atom.", "The carriers' medians are weighted by the heat that each mode carries, and that of the free path needn't be the product of the other two. These medians follow whichever modes still carry the heat, so more scattering can raise them.", "Branches are counted from the lowest at each wavevector.", "The phonons' mesh has 243 wavevectors, and a listed mode's share of the heat is that of all its equivalent wavevectors together. The modes nearest Γ also stand for the longer waves that the mesh misses, so their shares, and those of the lowest frequencies, depend on the mesh.", "Tunnelling between branches is in the conductivity, and is left out of the shares of the heat and of the medians. Tunnelling isn't calculated again for any figure in grains, with one isotope or without four-phonon scattering.", "The grains' walls are taken to scatter every phonon.", "Wavevectors q are in the reciprocal axes of the conventional cell.", "The vibrations are calculated without spin–orbit coupling, which can shift them with such heavy atoms.", "The remaining notes are on the crystal's structure and ground state.", "With spin–orbit coupling a gap in r²SCAN is usually too narrow, so it needn't be nearer the real one than the gap without."], "structure": {"cell": {"a": 5.66, "b": 11.8, "c": 4.984}, "sites": [["Bi", "4c", 0.25, 0, 0.2209], ["Ta", "4d", 0.6363, 0.25, 0.25], ["O", "8e", 0.0848, 0.0977, 0.9123], ["O", "8e", 0.1435, 0.6959, 0.0059]], "relaxed_in": "r²SCAN", "starting_structure": "a measured one from the Crystallography Open Database"}, "values": {"conductivity_W_per_m_K": 3.5, "conductivity_by_axis_W_per_m_K": {"a": 4.2, "b": 3.2, "c": 3.1}, "isotopically_pure_conductivity_W_per_m_K": 3.5, "conductivity_in_100_nm_grains_W_per_m_K": 2.9, "lattice_thermal_diffusivity_mm2_per_s": 1.5, "isochoric_heat_capacity_MJ_per_m3_K": 2.36, "heat_carriers": {"median_free_path_nm": 8.8, "median_speed_km_per_s": 1.9, "median_lifetime_ps": 5.6, "percent_of_heat_capacity_that_carries_half_the_heat": 3.1}, "frequency_below_which_heat_is_carried_cm-1": {"50%": 56, "90%": 273}, "percent_of_heat_by_frequency_cm-1": {"0 to 50": 45, "50 to 100": 22, "100 to 150": 13, "150 to 200": 4, "200 to 250": 4, "250 to 300": 4, "300 to 350": 3, "350 to 400": 1, "over 400": 4}, "percent_of_heat_by_branch": {"1": 14, "2": 20, "3": 12, "4": 3, "5": 5, "6": 1, "7 to 72": 45}, "modes_that_carry_the_most_heat": [{"branch": 3, "at": "q = (0, 0, 1/9)", "equivalent_wavevectors": 2, "frequency_cm-1": 30, "speed_km_per_s": 3.8, "lifetime_ps": 41, "percent_of_heat": 3.6}, {"branch": 3, "at": "q = (1/9, 0, 0)", "equivalent_wavevectors": 2, "frequency_cm-1": 31, "speed_km_per_s": 4.4, "lifetime_ps": 36, "percent_of_heat": 3.5}, {"branch": 2, "at": "q = (1/9, 0, 1/9)", "equivalent_wavevectors": 4, "frequency_cm-1": 22, "speed_km_per_s": 1.9, "lifetime_ps": 70, "percent_of_heat": 2.7}, {"branch": 2, "at": "q = (1/9, 1/3, 0)", "equivalent_wavevectors": 4, "frequency_cm-1": 31, "speed_km_per_s": 3.0, "lifetime_ps": 21, "percent_of_heat": 2.4}, {"branch": 2, "at": "q = (0, 1/3, 1/9)", "equivalent_wavevectors": 4, "frequency_cm-1": 28, "speed_km_per_s": 2.2, "lifetime_ps": 37, "percent_of_heat": 2.3}, {"branch": 2, "at": "q = (0, 0, 1/9)", "equivalent_wavevectors": 2, "frequency_cm-1": 21, "speed_km_per_s": 2.9, "lifetime_ps": 38, "percent_of_heat": 1.9}, {"branch": 1, "at": "q = (1/9, 1/3, 1/9)", "equivalent_wavevectors": 8, "frequency_cm-1": 28, "speed_km_per_s": 1.9, "lifetime_ps": 20, "percent_of_heat": 1.6}, {"branch": 2, "at": "q = (1/9, 0, 0)", "equivalent_wavevectors": 2, "frequency_cm-1": 18, "speed_km_per_s": 2.7, "lifetime_ps": 42, "percent_of_heat": 1.5}], "heat_capacity_weighted_anharmonic_linewidth_percent_of_frequency": 2.8, "cubic_forces_at_classical_thermal_displacements_percent_of_harmonic": 14, "four_phonon_percent_of_heat_carrying_phonons_scattering": 10, "tunnelling_percent_of_conductivity": 17}, "ground_state": {"method": "r²SCAN", "program": "dft", "energy_above_hull_meV_per_atom": 0, "magnetic_order": "none"}, "notes_on_the_results": {"notes": ["The conductivity would be 10% higher without four-phonon scattering, and 1% lower in the relaxation-time approximation.", "Our own correction for the longest sound waves, which phono3py's mesh samples poorly, gives 9% of the conductivity.", "A separate calculation of its harmonic spectrum, by frozen waves, found no imaginary mode at its own wavevectors.", "The remaining notes are on the crystal's structure and ground state.", "Without spin–orbit coupling, a wide gap in r²SCAN of an oxide of Bi is typically within about 10% of the measured edge of absorption."]}, "run_times": {"this_property": ["Drawing of randomly displaced supercells: 2 s on 4 vCPUs (AMD EPYC).", "r²SCAN single point, 62 runs: from 9 s (72 atoms, 4 k-points) to 57 s (96 atoms, 6 k-points) on 16 vCPUs, summing to 28 min.", "r²SCAN DFPT permittivity and Born charges with their ground state (24 atoms, 24 k-points, 6×6×6 k-mesh for the field's response in a reduced basis): 1.8 min on 16 vCPUs (AMD EPYC).", "phono3py and FourPhonon, phonon Boltzmann transport with three-phonon scattering and randomly sampled four-phonon processes, after a fit of force constants to given forces (24 atoms, 243 three-phonon q-points): 5.2 min on 16 vCPUs (Intel Xeon).", "Together these used 9.3 vCPU-hours."]}}